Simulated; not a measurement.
{"step": "SiHCl3* → SiCl3* + H*", "covered_by": "iPr-dad*, 1 in the cell, or 0.6 a nm²", "abbreviations": {"iPr-dad": "1,4-diisopropyl-1,4-diazabutadiene, C8H16N2"}, "face": "NiSi(111)", "about": "Part of a network of reactions for the thermal atomic layer deposition of NiSi on itself. The slab was cut from the crystal at rev-vdW-DF2's lattice (a = 5.156, b = 3.364, c = 5.600 Å), and is 8.2 Å thick, with its lowest 57% of atoms held and Ni and Si outermost. In rev-vdW-DF2 it had the lowest surface energy, by only 1 to 3%, of 39 endings of 9 low-index faces that aren't polar, each in its smallest cell, at chemical potentials midway between those of the film's equilibria with its two neighbouring solids. In rev-vdW-DF2's tests of this slab with Cl, CO and an adatom, a finer k-mesh than the energies' moved an energy of adsorption by up to 0.01 eV (0.8%), a wider cell (where the site was the same) by 0.009 eV (0.7%), and more held layers by 0.03 eV (2.3%), where the percentages are of those energies' mean size.", "method": "Plane-wave PAW DFT in our DFT code. rev-vdW-DF2 made the structures and vibrations, from starts that learned potentials proposed, and r²SCAN+rVV10, optB88-vdW and RPBE are single points on those structures. optB88-vdW is close kin to rev-vdW-DF2, so their agreement shows little. RPBE has no dispersion, so it binds large fragments too weakly, to the slab and to each other. A star marks what is adsorbed. Energies are electronic, with no zero-point energy unless they say so. PET-MAD ran with D3 dispersion. The slab is Ni56Si64, with its lowest 68 atoms held, in a cell of 1.54 nm² by 25 Å, with a dipole correction. Its k-mesh is 2×2 shifted for structures and 3×3 shifted for energies, which are extrapolated from a Gaussian smearing of 0.2 eV. Each energy had a search for lower electronic states. rev-vdW-DF2's also tested for a magnet, and the other methods have spin only where it found one. In a bond or a structure the slab's atoms are marked (s) and the layer's (l), and z is from the slab's highest atom under the layer alone. Atoms count as bonded within 1.22 times the sum of their covalent radii plus 0.1 Å, and hollows of different stacking aren't told apart. Wavenumbers are with the slab held still, so by the reduced mass the stretch of a bond to one of its atoms is too low, by up to about half where that atom is much the lighter. The layer is held still too, so the stretch of a heavy atom's bond to one of its light atoms can be several times too low. The layer's copies are spectators, and whatever the equation names is added to them. Every structure has that same count, which stay whole on the slab but are arranged anew, and its energy is taken against the layer alone, as its own search arranged it, which needn't be the lowest way. What is added can squeeze the spectators into the rest of a small cell, which can cost more than on a wide face at this coverage. Only a metal atom that is added, bare or in a complex, may bond to spectators, and not if one of its ligands is their like. Any other bond to one counts as another species, and so as another step. Whether such a layer would form, or last at a process's temperature, isn't tested here. Each reactant and product is at its lowest found, in a cell of its own with the whole layer. But SiHCl3* was sought by landing the free molecule, so a lower form may lie behind a barrier. A path may pass through such a form, and the values still count from the given one.", "the_layer_alone_in_rev-vdW-DF2": {"copies_by_their_bonds": {"C to 1 Si; N to 1 Si (×2)": 1}}, "search": "The learned potential PET-MAD began 18 scans and 40 guesses with the bonds half made, tried tops in 64 further arrangements of the spectators, and refined the lowest. DFT tried 2 of its lowest paths, and a lower one may exist. Moves between sites, of the spectators too, are taken to be faster than the step.", "known_errors": ["Against 15 barriers of small molecules on Ru, Rh, Ir and NiAl, derived from measurements (three are those of functionals that match molecular beams, one of them RPBE), the mean absolute error was 0.41 eV (46% of the mean size) in rev-vdW-DF2, 0.50 (55%) in r²SCAN+rVV10, 0.35 (39%) in optB88-vdW and 0.16 (18%) in RPBE. On average rev-vdW-DF2 put the 7 from the gas 0.56 eV (77%) too low, the 5 splittings on the surface 0.29 eV (31%) too low and the 3 recombinations 0.28 eV (22%) too high. In rev-vdW-DF2, 29 differences between them of over 0.2 eV (0.87 on average) were 58% off, and 86% had the right sign. So rev-vdW-DF2 missed our pass mark (0.2 eV and 25%, with differences under 50% off and 85% right in sign). RPBE met it. Trends between faces are barely tested. No measured case had a halogen, a precursor or a large ligand, or was on Mo or a silicide.", "That check is of clean faces. Among spectators only two values were checked, water's binding among O on Ru and CO's barrier to burning among O on Rh (with 0.44 of a layer, against the measured 0.5), and the mean absolute error was 0.18 eV (20% of the mean size) in rev-vdW-DF2, 0.33 (37%) in r²SCAN+rVV10, 0.18 (21%) in optB88-vdW and 0.27 (30%) in RPBE. These are too few for a pass.", "A lower arrangement may exist. A fragment that is no step's reactant has seldom had such a start.", "Of 161 random states and tops on covered faces, a search twice as long from another seed found one lower by over 0.1 eV for 29 (18%), by 1.12 eV at most, and only a higher one for 25. It found one for 1 of the 2 that had none.", "In 14 random cases with no spin in the narrower cells, VASP's r²SCAN+rVV10 gave the saddles' heights over their two ends within 0.008 eV of this program's on average (1.0% of their mean size), and 0.04 eV at worst."], "outcome": "The top is a saddle that was converged on DFT's forces, with a negative curvature along its mode. DFT relaxations from its two sides gave the structures before and after it. Those could stop at 0.05 eV/Å, so either may be a shelf and no true minimum.", "top_above_the_reactants_eV": {"covered": {"rev-vdW-DF2": 0.27, "r²SCAN+rVV10": 0.26, "optB88-vdW": 0.32, "RPBE": 0.47, "range": "0.21 eV, 64% of their mean size (0.06 eV without RPBE)"}, "clean": {"rev-vdW-DF2": 0.3, "r²SCAN+rVV10": 0.28, "optB88-vdW": 0.36, "RPBE": 0.51}}, "top_above_the_free_molecule_eV": {"covered": {"rev-vdW-DF2": -0.24, "r²SCAN+rVV10": -0.26, "optB88-vdW": -0.32, "RPBE": 0.64, "range": "0.96 eV, 263% of their mean size (0.08 eV without RPBE)", "signs": "differ, but only by RPBE's"}, "clean": {"rev-vdW-DF2": -0.11, "r²SCAN+rVV10": -0.15, "optB88-vdW": -0.13, "RPBE": 0.72}}, "rise_of_the_top_from_the_clean_face_eV": {"rev-vdW-DF2": -0.13, "r²SCAN+rVV10": -0.11, "optB88-vdW": -0.19, "RPBE": -0.09, "range": "0.10 eV, 77% of their mean size (0.08 eV without RPBE)", "signs": "agree"}, "rates": {"about": "By transition-state theory, at kT/h over the highest in free energy of the top and the two sides, with no tunnelling, diffusion or count of equivalent paths. Where two fragments meet, a constant is per site, and is to be multiplied by both coverages. The adsorbate's atoms vibrate harmonically on a rigid slab, with imaginary modes and those under 50 cm⁻¹ raised to that, which understates the entropy of what is loosely bound. They leave out the layer's own vibrations and the entropy of its arrangements. The products apart have no energy here, so no rise to them is counted.", "°C": [200, 300, 400], "forward": {"rev-vdW-DF2_zero_point_change_to_the_top_eV": -0.03, "rev-vdW-DF2_prefactor_over_the_top_at_300_°C_per_s": "6.9e+11", "log10_rate_constant_per_s": {"rev-vdW-DF2": [9.2, 9.7, 10.0], "r²SCAN+rVV10": [9.4, 9.8, 10.1], "optB88-vdW": [8.7, 9.2, 9.6], "RPBE": [7.1, 7.9, 8.5], "range": [2.3, 1.9, 1.6], "range_without_RPBE": [0.7, 0.6, 0.5]}}, "from_the_gas": {"about": "Of an ideal gas that is trapped at every collision, and then either leaves or takes this step, on 15 sites a nm². It assumes a free way to where the path begins, which may be a ready hole in the layer, so the real chance may be orders of magnitude lower.", "collisions_per_site_and_s_at_10_Pa": [6900.0, 6300.0, 5800.0], "log10_chance_per_collision_if_the_way_in_is_free": {"rev-vdW-DF2": [-1.7, -2.0, -2.2], "r²SCAN+rVV10": [-1.6, -1.9, -2.1], "optB88-vdW": [-0.9, -1.3, -1.6], "RPBE": [-11.0, -9.7, -8.7], "range": [10.1, 8.4, 7.1], "range_without_RPBE": [0.8, 0.7, 0.6]}}}, "in_rev-vdW-DF2": {"apart": {"SiHCl3*": "it lies clear of the slab", "H*": "H to 1 Si"}, "along_the_path": {"before": {"eV_against_the_top_on_the_structures_mesh": -0.2, "parting_Si2–H3_Å": 1.48, "bonded": "it lies clear of the slab"}, "top": {"eV_against_the_top_on_the_structures_mesh": 0.0, "parting_Si2–H3_Å": 1.55, "bonded": "Si to 1 Ni; H to 1 Ni"}, "after": {"eV_against_the_top_on_the_structures_mesh": -0.78, "parting_Si2–H3_Å": 2.65, "bonded": "Si to 1 Ni; H to 1 Ni and 1 Si"}}, "at_the_top": {"bonds_to_the_slab_Å": {"Si2–Ni(s)": [2.82], "H3–Ni(s)": [1.65]}, "own_bonds_Å": {"Cl1–Si2": 2.06, "Si2–H3": 1.55, "Si2–Cl4": 2.06, "Si2–Cl5": 2.06}, "bader_charge_e": -0.14, "bader_charges_e": {"Cl1": -0.73, "Si2": 2.63, "H3": -0.56, "Cl4": -0.73, "Cl5": -0.74}, "work_function_eV": {"the_layer_alone": 3.88, "with_it": 4.1}, "wavenumbers_cm-1": "89i 20 24 33 71 100 157 171 197 399 528 535 557 1087 1665", "to_the_nearest_spectators_Å": ["Cl4–H(l) 3.13"], "structure_Å": "Cl1 0.00 0.00 3.72; Si2 1.04 1.46 2.70; H3 1.39 0.71 1.39; Cl4 2.90 1.72 3.56; Cl5 0.01 3.22 3.00; Ni(s) 0.98 1.25 -0.11; H(l) 3.91 4.28 2.07"}}, "notes": ["Some of the clean face's values are from a cell of another width.", "In RPBE the reactant lies above the free molecule at this structure, so barriers and rates from that state mean little there."], "run_times": ["a search for a fragment's layers with the learned potential PET-MAD (276 atoms): 7,691 s on 16 vCPUs (AMD EPYC).", "anneals by molecular dynamics, and relaxations with a learned potential, and not DFT (146 atoms): 81 s on one shared H100.", "relaxations with a learned potential, and not DFT (146 atoms): 2 s on one shared H100.", "rev-vdW-DF2 relaxation of a slab in our DFT code, 4 runs (146 atoms): 213 to 655 s each on 16 vCPUs (AMD EPYC).", "rev-vdW-DF2 single point on a slab in our DFT code, with a search for lower electronic states, 4 runs (146 to 151 atoms): 151 to 1,347 s each on 16 vCPUs (AMD EPYC, Intel Xeon).", "a search for a fragment's poses with the learned potential PET-MAD (125 atoms): 744 s on 16 vCPUs (Intel Xeon).", "a search for a step's saddles with the learned potential PET-MAD, 2 runs (125 to 151 atoms): 2,127 to 3,354 s each on 16 vCPUs (Intel Xeon).", "a search for a fragment's poses among spectators with the learned potential PET-MAD (151 atoms): 406 s on 16 vCPUs (Intel Xeon).", "rev-vdW-DF2 search for a saddle and its ends in our DFT code, with the learned potential PET-MAD choosing the steps (151 atoms): 1,395 s on 16 vCPUs (Intel Xeon).", "r²SCAN+rVV10 single point on a slab in our DFT code, with a search for lower electronic states, 2 runs (146 to 151 atoms): 288 to 805 s each on 16 vCPUs (AMD EPYC, Intel Xeon).", "optB88-vdW single point on a slab in our DFT code, with a search for lower electronic states, 2 runs (146 to 151 atoms): 100 to 265 s each on 16 vCPUs (Intel Xeon).", "RPBE single point on a slab in our DFT code, with a search for lower electronic states, 2 runs (146 to 151 atoms): 88 to 93 s each on 16 vCPUs (AMD EPYC, Intel Xeon).", "rev-vdW-DF2 force constants of an adsorbate by finite differences in our DFT code (151 atoms): 1,776 s on 16 vCPUs (Intel Xeon)."]}